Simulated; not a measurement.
{"formula": "Hf2InC", "space_group": "P6_3/mmc", "property": "sound speeds, the Debye temperature, and rough estimates of the thermal conductivity", "method": {"name": "Christoffel's equation for sound, starting from the crystal as relaxed in r²SCAN+D3", "program": "dft", "run_in": "r²SCAN+D3", "by_quantity": ["Debye temperature, longitudinal speed of sound, transverse speed of sound: r²SCAN+D3, from the elastic constants"], "in_general": "The elastic constants, from strained cells in the ground state's own method, give the speeds and the Debye temperature. Cahill's model gives the conductivity of a glass, and Slack's formula a rough one for the crystal, with no scattering calculated and the anharmonicity guessed from Poisson's ratio. In our test on 51 measured crystals, with r²SCAN's elastic constants, Slack's was typically off by a factor of 2.6, either way. The ground state's own program gives the stresses. Our own scripts fit the elastic constants to them, and apply the published formulas."}, "structure": {"cell": {"a": 3.302, "c": 14.721}, "sites": [["Hf", "4f", "1/3", "2/3", 0.5828], ["In", "2c", "1/3", "2/3", 0.25], ["C", "2a", 0, 0, 0]], "relaxed_in": "r²SCAN+D3", "starting_structure": "a calculated one from the Materials Project"}, "values": {"longitudinal_sound_speed_of_a_polycrystal_in_km/s": 4.94, "shear_sound_speed_of_a_polycrystal_in_km/s": 3.0, "Debye_mean_of_the_sound_speeds_in_km/s": 3.32, "highest_sound_speed_in_any_direction_in_km/s": 5.11, "lowest_sound_speed_in_any_direction_in_km/s": 2.84, "acoustic_impedance_of_a_polycrystal_in_MRayl": 57.1, "Debye_temperature_from_the_elastic_constants_in_K": 381, "least_lattice_thermal_conductivity_at_300_K_by_Cahill's_model_in_W/(m_K)": 0.83, "lattice_thermal_conductivity_at_300_K_by_Slack's_formula_in_W/(m_K)": null}, "notes_on_the_results": {"notes": ["Sound, from the elastic constants by the DFT code's r²SCAN+D3: in a polycrystal 4.94 km/s lengthwise and 3.00 in shear, from a bulk modulus of 143 GPa, a shear modulus of 104 GPa and a density of 11.56 g/cm³. Its acoustic impedance is 57.1 MRayl.", "The three waves' speeds in km/s are 5.11, 3.17 and 2.84 along a; 4.83, 2.84 and 2.84 along c. Over all directions they range from 2.84 to 5.11.", "Debye temperature: 381 K, from a mean speed of 3.32 km/s, which is over the single crystal's directions and weights the slowest waves most.", "Cahill's model gives 0.83 W/(m K) at 300 K for the conductivity that its lattice would have as a glass, which is roughly the least that it could have.", "In r²SCAN+D3 it is a metal, whose electrons carry and scatter heat, so Slack's estimate is left out."]}, "run_times": {"this_calculation": ["r²SCAN+D3 relaxation in a fixed cell for the elastic constants, 4 runs (8 atoms, 2,000 k-points): from 19 s (3 steps) to 4.2 min (4 steps) on 16 vCPUs, summing to 6.8 min."]}}